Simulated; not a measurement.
{"formula": "FeZr6Cl14", "space_group": "Cmce", "property": "band gap under pressure", "method": {"name": "r²SCAN+rVV10, from cells of slightly less and more volume with the shape and atoms relaxed, at 0 K", "program": "dft", "known_error": "In our tests of r²SCAN on nine mostly stiff crystals without moments, the gap's dE/d ln V was on average 1.0 eV from the measured one and its dE/dP 7 meV per GPa, though a soft crystal's error per GPa can be many times that."}, "notes": ["The remaining notes are on the crystal's structure and ground state.", "The gap of a halide in r²SCAN+rVV10 is typically 25 to 35% too narrow, by our tests."], "caution": "Some of these results are doubtful; see the notes after them.", "values": {"gap_slope_with_pressure_meV_per_GPa": -32.2, "gap_slope_with_log_volume_eV": 0.79, "least_direct_gap_slope_with_log_volume_eV": 0.66, "hydrostatic_bulk_modulus_GPa": 24.6}, "structure": {"cell": {"a": 14.314, "b": 12.76, "c": 11.774}, "sites": [["Fe", "4a", 0, 0, 0], ["Zr", "8f", 0, 0.155, 0.1131], ["Zr", "16g", 0.1219, 0.0739, 0.8809], ["Cl", "8d", 0.2536, 0, 0], ["Cl", "8e", 0.25, 0.3401, 0.25], ["Cl", "8f", 0, 0.1571, 0.7398], ["Cl", "16g", 0.1245, 0.0868, 0.2487], ["Cl", "16g", 0.1241, 0.2455, 0.9927]], "relaxed_in": "r²SCAN+rVV10", "starting_structure": "a calculated one from the Materials Project"}, "ground_state": {"method": "r²SCAN+rVV10", "program": "dft", "energy_above_hull_meV_per_atom": 0, "band_gap_eV": 1.68, "magnetic_order": "none"}, "notes_on_the_results": {"notes": ["With 2% less and more volume (steps of 0.02 in ln V), and the shape and atoms relaxed, the pressure changes by +0.53 and −0.45 GPa, which is a bulk modulus of 24.6 GPa. Each 1% of volume changes a by 0.35%, b by 0.40% and c by 0.25%.", "The r²SCAN+rVV10 gap changes by −15 meV when squeezed and by +17 meV when stretched, so dE/d ln V is 0.79 eV and dE/dP is −32.2 meV per GPa.", "The least direct gap changes by −13 meV when squeezed and by +14 meV when stretched, so its dE/d ln V is 0.66 eV and its dE/dP is −26.9 meV per GPa.", "A slope of under 1 eV in the volume is within the method's error, so even its sign is unsure."]}, "run_times": {"this_property": ["r²SCAN+rVV10 relaxation in a fixed cell, 6 runs (42 atoms, 36 k-points): from 19 s (3 steps) to 85 s (5 steps) on 16 vCPUs, summing to 5.6 min.", "r²SCAN+rVV10 single point with band energies, 3 runs (42 atoms, 8 k-points, bands at 43 k-points): 41 to 57 s each on 16 vCPUs (Intel Xeon), summing to 2.5 min.", "Together these used 2.1 vCPU-hours."]}}